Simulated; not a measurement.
{"material": "amorphous Hf₀.₆Mg₀.₄O₁.₆ on monolayer MoTe₂", "family": "amorphous insulators on monolayer channels", "design": {"channel": "MoTe2", "host": "Hf", "guest": "Mg", "share": 0.4, "nitrogen": 0}, "what": "one periodic stack of amorphous Hf₀.₆Mg₀.₄O₁.₆ and monolayer MoTe₂, with two interfaces", "formula": "Hf34Mg23Mo12H8O95Te24", "method": "A stack is periodic, with one perfect trigonal prismatic sheet of 12 formula units between the two faces of a film of the insulator. The film was melted and quenched alone by the learned potential PET-MAD, with every mass set to 25 u, and four hydrogens on each face, which extra anions balance (two H₂O in an oxide). Restraints kept it within 21 Å, the anions apart, and each hydrogen on an anion near its face. That potential, with D3's dispersion, laid the sheet on the film and set the stack's height. Then r²SCAN+rVV10 relaxed its atoms for up to about eight steps at Γ, and r²SCAN at one other k-point lined up the sheet and the film's middle by the potentials at their atoms. The insulator's edges are medians over 6 cells of the glass alone, which PET-MAD quenched and r²SCAN relaxed. They are from PBE0 with 1/ε∞ of exact exchange, in one snapshot of PET-MAD's zero-point and 300 K vibrations. The sheet is cut from the 2H crystal, as r²SCAN+rVV10 relaxes that. Its edges are the free sheet's in HSE06, each moved as spin–orbit coupling moves r²SCAN's. The code is our DFT code, but for the crystal, the spin–orbit shifts and the glass's ε∞, which are VASP's.", "check_against_measurements": {"summary": "This method failed its check, against 20 barriers for holes by photoemission on MoS₂ and WS₂ of one or more layers. A change of insulator was 1.31 eV off (root mean square), where 0.5 was allowed and predicting no change gives 1.28. The values were 1.0 eV off, and the worst, one each of TiO₂ and ZnO, 2.5 eV. Three changes of channel on silica were 0.95 eV off, against 0.57. Six conduction edges by internal photoemission were from 0.4 eV too low to 1.4 eV too high. These figures are from before hydrogen was tethered to the anions in the melt. The channel's gap, which the barrier for electrons subtracts, is unchecked, as are the density, the permittivity and the bonds.", "properties": {}}, "caveats": ["The barriers rest on the dipoles of the film's faces, which the potential and the assumed amount of hydrogen set, and the standard errors leave that out. The potential feels no long-range field, and nothing keeps a film unpolarised. So a stack's barriers are for the film's middle, between faces whose own can differ by 2 eV. An insulator that is grown on a sheet may meet it quite differently, and its screening of the sheet's gap isn't included.", "A stack has a gap if r²SCAN gives it over 0.3 eV at its one k-point. The others are averaged in, and the mean is unsound if they are the majority.", "By our own rule, a cell is partly crystallised if its cations' strongest Bragg peak is over half a perfect crystal's. Glassy ones have 0.15 to 0.4 of it, and some lie between.", "The hybrid's gaps of these glasses can miss those of real films by about 2 eV either way. Silica's is 9.9 eV against a measured 8.9 (Afanas'ev and Stesmans, 2000).", "The quick quench leaves defects in some films, such as molecules of water, or silicon with under four anions."], "this_stack": {"electron_barrier_ev": 2.501, "hole_barrier_ev": 2.364, "r2scan_gap_at_one_k_point_ev": 1.498}, "mean_of_all_stacks": {"electron_barrier_ev": 2.439, "hole_barrier_ev": 2.426, "percent_with_a_gap": 100.0}, "partly_crystallised": false, "strongest_bragg_peak_of_the_cations": 0.208, "closest_pair_across_without_hydrogen": {"atoms": "Te–Mg", "angstrom": 3.11}, "hydrogens_on_no_anion": 0, "quench_ps": 13.8, "structure_from_learned_potential": {"lattice_angstrom": [[12.271, 0.0, 0.0], [-6.135, 10.627, 0.0], [0.0, 0.0, 22.246]], "sites_fractional": [["Mo", 0.1844, 0.7116, 0.0808], ["Te", 0.8551, 0.3838, 0.9989], ["Te", 0.8522, 0.3797, 0.1591], ["Mo", 0.3538, 0.0453, 0.0795], ["Te", 0.0192, 0.7121, 0.9986], ["Te", 0.0175, 0.7123, 0.1621], ["Mo", 0.1856, 0.2119, 0.0772], ["Te", 0.8516, 0.8777, 0.9971], ["Te", 0.8507, 0.8807, 0.1582], ["Mo", 0.3519, 0.5464, 0.0781], ["Te", 0.0187, 0.2134, 0.9963], ["Te", 0.0189, 0.2155, 0.1559], ["Mo", 0.519, 0.879, 0.0804], ["Te", 0.1868, 0.5486, 0.997], ["Te", 0.1867, 0.5454, 0.1605], ["Mo", 0.5194, 0.3786, 0.0773], ["Te", 0.1825, 0.0399, 0.0], ["Te", 0.1869, 0.0451, 0.1584], ["Mo", 0.6846, 0.7124, 0.0786], ["Te", 0.3521, 0.379, 0.9966], ["Te", 0.353, 0.3785, 0.1571], ["Mo", 0.8521, 0.0463, 0.0774], ["Te", 0.5186, 0.7132, 0.9979], ["Te", 0.5185, 0.7118, 0.1601], ["Mo", 0.6857, 0.2141, 0.0778], ["Te", 0.3506, 0.8758, 0.0005], ["Te", 0.3529, 0.8795, 0.1612], ["Mo", 0.8522, 0.548, 0.08], ["Te", 0.5174, 0.2103, 0.9968], ["Te", 0.5208, 0.2141, 0.159], ["Mo", 0.0164, 0.8765, 0.0799], ["Te", 0.6867, 0.5468, 0.9975], ["Te", 0.6825, 0.5447, 0.1597], ["Mo", 0.0215, 0.3832, 0.0779], ["Te", 0.6848, 0.0451, 0.9984], ["Te", 0.6872, 0.0496, 0.1589], ["Hf", 0.4396, 0.8239, 0.4769], ["O", 0.3732, 0.2761, 0.6194], ["O", 0.6579, 0.3124, 0.4212], ["O", 0.9071, 0.5719, 0.3356], ["O", 0.882, 0.7074, 0.5797], ["Mg", 0.6907, 0.9768, 0.5807], ["O", 0.0381, 0.9152, 0.3543], ["O", 0.2614, 0.1233, 0.8696], ["Hf", 0.7826, 0.3837, 0.347], ["O", 0.8734, 0.1153, 0.6041], ["O", 0.3546, 0.837, 0.4022], ["O", 0.0261, 0.3522, 0.503], ["Mg", 0.3985, 0.4622, 0.3525], ["Mg", 0.1875, 0.3909, 0.6705], ["O", 0.2186, 0.0454, 0.4743], ["O", 0.3538, 0.511, 0.6247], ["Hf", 0.7666, 0.6336, 0.7709], ["O", 0.734, 0.9262, 0.7248], ["O", 0.5868, 0.8063, 0.6205], ["O", 0.4576, 0.0881, 0.427], ["Hf", 0.1456, 0.5264, 0.796], ["Hf", 0.945, 0.1866, 0.8131], ["O", 0.6514, 0.0018, 0.385], ["O", 0.7533, 0.7297, 0.8405], ["Hf", 0.5308, 0.2702, 0.6031], ["O", 0.8405, 0.276, 0.3125], ["O", 0.6084, 0.6383, 0.7327], ["Hf", 0.9646, 0.8134, 0.6555], ["O", 0.0196, 0.8556, 0.8543], ["O", 0.4587, 0.8368, 0.3009], ["O", 0.7466, 0.8379, 0.3839], ["Mg", 0.9133, 0.4663, 0.86], ["O", 0.0466, 0.0806, 0.2766], ["O", 0.2516, 0.3633, 0.2981], ["Hf", 0.4232, 0.4347, 0.5686], ["Hf", 0.1058, 0.0338, 0.8084], ["O", 0.5612, 0.568, 0.5085], ["O", 0.9386, 0.1837, 0.7252], ["O", 0.8434, 0.6045, 0.6813], ["O", 0.1375, 0.2241, 0.6379], ["O", 0.5322, 0.2261, 0.6876], ["Hf", 0.2129, 0.1188, 0.6645], ["O", 0.6874, 0.5972, 0.4087], ["O", 0.1827, 0.1633, 0.3872], ["O", 0.0604, 0.019, 0.7178], ["Mg", 0.4809, 0.9839, 0.3533], ["O", 0.2897, 0.4158, 0.4237], ["O", 0.7566, 0.0668, 0.8338], ["Hf", 0.6181, 0.4468, 0.4608], ["Hf", 0.1045, 0.7637, 0.8107], ["Hf", 0.0591, 0.6206, 0.3928], ["O", 0.8833, 0.8297, 0.4748], ["Hf", 0.4011, 0.6978, 0.6313], ["O", 0.464, 0.3147, 0.5105], ["O", 0.5095, 0.9838, 0.7572], ["O", 0.5709, 0.9802, 0.5139], ["Hf", 0.6444, 0.1384, 0.8091], ["Hf", 0.4563, 0.6031, 0.7815], ["O", 0.6716, 0.4404, 0.7591], ["Hf", 0.8773, 0.9198, 0.3159], ["O", 0.068, 0.7784, 0.7185], ["O", 0.7305, 0.9373, 0.2836], ["O", 0.3209, 0.0252, 0.3431], ["Hf", 0.1438, 0.4376, 0.4286], ["Hf", 0.4959, 0.3065, 0.7626], ["O", 0.8295, 0.7463, 0.2888], ["O", 0.9251, 0.0042, 0.8284], ["Hf", 0.3991, 0.8162, 0.8145], ["Mg", 0.8373, 0.4517, 0.7344], ["O", 0.1175, 0.2094, 0.8243], ["O", 0.8277, 0.3893, 0.6467], ["Mg", 0.9223, 0.7036, 0.4965], ["O", 0.8973, 0.595, 0.8069], ["O", 0.5841, 0.1462, 0.312], ["O", 0.7792, 0.1908, 0.479], ["O", 0.5567, 0.7875, 0.8261], ["Mg", 0.0354, 0.0072, 0.4316], ["O", 0.8545, 0.7998, 0.7294], ["O", 0.2949, 0.8682, 0.5062], ["Hf", 0.2959, 0.2506, 0.4556], ["Hf", 0.745, 0.879, 0.8091], ["Hf", 0.1726, 0.6906, 0.5431], ["Hf", 0.8335, 0.2268, 0.6669], ["O", 0.8514, 0.8853, 0.6268], ["O", 0.0063, 0.3664, 0.838], ["O", 0.5257, 0.7468, 0.4286], ["O", 0.9249, 0.0632, 0.38], ["O", 0.4094, 0.8685, 0.6489], ["Hf", 0.046, 0.2337, 0.5638], ["O", 0.9884, 0.0967, 0.4986], ["Hf", 0.798, 0.0477, 0.4415], ["O", 0.7683, 0.2513, 0.7483], ["O", 0.0237, 0.3099, 0.3732], ["Hf", 0.8725, 0.3834, 0.5024], ["O", 0.0771, 0.7528, 0.4544], ["Mg", 0.9873, 0.7529, 0.3097], ["O", 0.1775, 0.5658, 0.3578], ["O", 0.5112, 0.9943, 0.8709], ["O", 0.7941, 0.5209, 0.4987], ["Hf", 0.5848, 0.1454, 0.492], ["Hf", 0.7976, 0.5245, 0.6007], ["Hf", 0.5833, 0.7977, 0.3359], ["O", 0.6903, 0.3066, 0.547], ["O", 0.6098, 0.4632, 0.6031], ["O", 0.15, 0.7715, 0.3383], ["O", 0.1505, 0.5908, 0.4676], ["O", 0.3516, 0.6963, 0.5401], ["O", 0.6591, 0.0784, 0.6471], ["O", 0.9181, 0.439, 0.4192], ["O", 0.2392, 0.7342, 0.758], ["O", 0.3573, 0.2155, 0.2841], ["O", 0.3272, 0.6278, 0.8351], ["Mg", 0.0255, 0.5046, 0.6443], ["O", 0.5355, 0.6196, 0.3172], ["O", 0.303, 0.2164, 0.7412], ["O", 0.7433, 0.3056, 0.8654], ["Mg", 0.2477, 0.979, 0.5598], ["O", 0.4486, 0.434, 0.804], ["O", 0.0275, 0.353, 0.6268], ["Mg", 0.0925, 0.2193, 0.3367], ["Mg", 0.5769, 0.9106, 0.6977], ["O", 0.088, 0.6083, 0.8561], ["O", 0.2026, 0.6449, 0.6317], ["O", 0.9793, 0.5391, 0.5605], ["O", 0.2977, 0.0058, 0.6572], ["O", 0.5042, 0.1882, 0.8184], ["Mg", 0.9203, 0.9386, 0.5478], ["Mg", 0.271, 0.3268, 0.7914], ["Mg", 0.1933, 0.0639, 0.315], ["Hf", 0.2284, 0.8167, 0.6765], ["O", 0.0236, 0.4959, 0.7309], ["O", 0.4529, 0.3455, 0.3981], ["O", 0.6381, 0.3996, 0.3129], ["O", 0.129, 0.7964, 0.5987], ["Mg", 0.7181, 0.0977, 0.3034], ["O", 0.2147, 0.9589, 0.7884], ["O", 0.4381, 0.7187, 0.7216], ["O", 0.2472, 0.3192, 0.5288], ["Hf", 0.689, 0.7401, 0.4613], ["O", 0.2561, 0.4593, 0.7502], ["Mg", 0.3519, 0.0313, 0.8494], ["Mg", 0.7021, 0.7764, 0.6743], ["O", 0.0937, 0.9867, 0.599], ["O", 0.276, 0.8433, 0.8613], ["Mg", 0.9119, 0.0286, 0.6835], ["Mg", 0.6843, 0.5874, 0.3183], ["Mg", 0.2867, 0.7341, 0.3241], ["O", 0.4588, 0.106, 0.5607], ["Hf", 0.2456, 0.9214, 0.4201], ["Hf", 0.4851, 0.2177, 0.3459], ["O", 0.7374, 0.9121, 0.5052], ["Mg", 0.4819, 0.0489, 0.6703], ["H", 0.239, 0.4154, 0.27], ["H", 0.05, 0.1115, 0.2363], ["H", 0.3418, 0.2844, 0.2756], ["H", 0.9485, 0.3019, 0.3482], ["H", 0.2707, 0.189, 0.8961], ["H", 0.5419, 0.9829, 0.9089], ["H", 0.9286, 0.8132, 0.8611], ["H", 0.6782, 0.3202, 0.8805]]}, "structure_after_r2scan": {"lattice_angstrom": [[12.271, 0.0, 0.0], [-6.135, 10.627, 0.0], [0.0, 0.0, 22.246]], "sites_fractional": [["Mo", 0.2057, 0.7667, 0.082], ["Te", 0.8765, 0.4355, 0.0008], ["Te", 0.8737, 0.4341, 0.1614], ["Mo", 0.3797, 0.1012, 0.0808], ["Te", 0.0419, 0.7652, 0.9985], ["Te", 0.0391, 0.766, 0.1629], ["Mo", 0.2067, 0.2697, 0.0812], ["Te", 0.8732, 0.932, 0.9982], ["Te", 0.8708, 0.928, 0.1585], ["Mo", 0.3759, 0.6009, 0.0801], ["Te", 0.0415, 0.2675, 0.9991], ["Te", 0.0404, 0.2687, 0.1619], ["Mo", 0.5384, 0.929, 0.0813], ["Te", 0.2085, 0.6018, 0.9997], ["Te", 0.2096, 0.6006, 0.1621], ["Mo", 0.5398, 0.429, 0.0788], ["Te", 0.2076, 0.101, 0.003], ["Te", 0.209, 0.0974, 0.158], ["Mo", 0.7037, 0.7639, 0.0788], ["Te", 0.3729, 0.4326, 0.9987], ["Te", 0.3773, 0.4341, 0.1603], ["Mo", 0.8768, 0.1003, 0.0806], ["Te", 0.5386, 0.7653, 0.9978], ["Te", 0.5408, 0.7643, 0.1619], ["Mo", 0.707, 0.268, 0.0799], ["Te", 0.3711, 0.9311, 0.0012], ["Te", 0.375, 0.9337, 0.163], ["Mo", 0.8753, 0.6018, 0.0805], ["Te", 0.5411, 0.2645, 0.9974], ["Te", 0.5432, 0.2673, 0.1621], ["Mo", 0.0378, 0.9277, 0.0796], ["Te", 0.707, 0.5979, 0.9982], ["Te", 0.7038, 0.5966, 0.1597], ["Mo", 0.042, 0.4339, 0.0809], ["Te", 0.7081, 0.0987, 0.0014], ["Te", 0.7074, 0.1, 0.1601], ["Hf", 0.4267, 0.8184, 0.4783], ["O", 0.3748, 0.2794, 0.6228], ["O", 0.6541, 0.3089, 0.4209], ["O", 0.9052, 0.57, 0.336], ["O", 0.8891, 0.692, 0.5796], ["Mg", 0.6801, 0.9619, 0.5791], ["O", 0.038, 0.9175, 0.3542], ["O", 0.2465, 0.0723, 0.8653], ["Hf", 0.7815, 0.383, 0.3479], ["O", 0.8701, 0.0896, 0.6045], ["O", 0.3486, 0.8361, 0.4025], ["O", 0.0273, 0.3455, 0.5048], ["Mg", 0.3972, 0.4632, 0.3554], ["Mg", 0.1787, 0.4016, 0.6651], ["O", 0.2145, 0.0422, 0.4708], ["O", 0.3529, 0.5056, 0.6246], ["Hf", 0.7581, 0.6057, 0.7723], ["O", 0.7228, 0.9048, 0.7218], ["O", 0.574, 0.7943, 0.6202], ["O", 0.4562, 0.0875, 0.4265], ["Hf", 0.1402, 0.498, 0.7972], ["Hf", 0.942, 0.1591, 0.8105], ["O", 0.6486, 0.0006, 0.3844], ["O", 0.7499, 0.7021, 0.8425], ["Hf", 0.5272, 0.2682, 0.6023], ["O", 0.8421, 0.2767, 0.3146], ["O", 0.6036, 0.6173, 0.7316], ["Hf", 0.9487, 0.7815, 0.6606], ["O", 0.0247, 0.8378, 0.8449], ["O", 0.4543, 0.8354, 0.3013], ["O", 0.7448, 0.8402, 0.3849], ["Mg", 0.9066, 0.4337, 0.8622], ["O", 0.0449, 0.083, 0.2755], ["O", 0.2505, 0.3663, 0.3006], ["Hf", 0.4189, 0.4309, 0.5677], ["Hf", 0.1097, 0.0141, 0.7968], ["O", 0.5563, 0.5636, 0.5078], ["O", 0.9314, 0.1597, 0.7231], ["O", 0.8257, 0.5899, 0.6814], ["O", 0.139, 0.2334, 0.6415], ["O", 0.5253, 0.2067, 0.6837], ["Hf", 0.2054, 0.1162, 0.6553], ["O", 0.6857, 0.5948, 0.4093], ["O", 0.1801, 0.1665, 0.3866], ["O", 0.0545, 0.985, 0.7059], ["Mg", 0.478, 0.9832, 0.3538], ["O", 0.2934, 0.4194, 0.4287], ["O", 0.7575, 0.0394, 0.8339], ["Hf", 0.6154, 0.444, 0.4611], ["Hf", 0.0957, 0.7266, 0.8127], ["Hf", 0.0553, 0.6171, 0.3943], ["O", 0.8723, 0.8224, 0.477], ["Hf", 0.3875, 0.6862, 0.6345], ["O", 0.4606, 0.3082, 0.5111], ["O", 0.5028, 0.9564, 0.7633], ["O", 0.5614, 0.9739, 0.513], ["Hf", 0.6402, 0.1076, 0.8116], ["Hf", 0.4515, 0.5798, 0.7798], ["O", 0.6591, 0.4126, 0.7602], ["Hf", 0.8744, 0.9209, 0.3146], ["O", 0.0492, 0.7379, 0.722], ["O", 0.7273, 0.9369, 0.2828], ["O", 0.3171, 0.0241, 0.3424], ["Hf", 0.1463, 0.4398, 0.4326], ["Hf", 0.4853, 0.2737, 0.7608], ["O", 0.8278, 0.7469, 0.2895], ["O", 0.9281, 0.9798, 0.817], ["Hf", 0.3963, 0.7875, 0.8159], ["Mg", 0.8225, 0.4172, 0.7388], ["O", 0.1176, 0.1836, 0.8202], ["O", 0.8156, 0.374, 0.6509], ["Mg", 0.9116, 0.696, 0.4939], ["O", 0.8864, 0.5604, 0.8072], ["O", 0.5827, 0.1457, 0.3115], ["O", 0.7773, 0.1845, 0.4791], ["O", 0.555, 0.7579, 0.8252], ["Mg", 0.0337, 0.008, 0.4309], ["O", 0.8415, 0.7816, 0.7356], ["O", 0.2794, 0.8577, 0.508], ["Hf", 0.2937, 0.2448, 0.4557], ["Hf", 0.7452, 0.849, 0.8034], ["Hf", 0.1651, 0.6806, 0.5525], ["Hf", 0.8275, 0.208, 0.6666], ["O", 0.843, 0.8563, 0.6264], ["O", 0.0035, 0.3372, 0.8387], ["O", 0.5189, 0.7467, 0.429], ["O", 0.9226, 0.0641, 0.3772], ["O", 0.3899, 0.8536, 0.6534], ["Hf", 0.0418, 0.2198, 0.5643], ["O", 0.9738, 0.0898, 0.4944], ["Hf", 0.797, 0.0412, 0.4413], ["O", 0.7598, 0.2235, 0.7494], ["O", 0.0261, 0.312, 0.3772], ["Hf", 0.8749, 0.3762, 0.5033], ["O", 0.0651, 0.7527, 0.4493], ["Mg", 0.9841, 0.7524, 0.3124], ["O", 0.1797, 0.5665, 0.3624], ["O", 0.5116, 0.9626, 0.8744], ["O", 0.7901, 0.5137, 0.4977], ["Hf", 0.5857, 0.144, 0.49], ["Hf", 0.7923, 0.5099, 0.5991], ["Hf", 0.5806, 0.8, 0.3368], ["O", 0.6927, 0.3043, 0.5477], ["O", 0.6074, 0.4601, 0.5999], ["O", 0.1462, 0.7675, 0.3379], ["O", 0.1417, 0.5892, 0.4724], ["O", 0.346, 0.6939, 0.5431], ["O", 0.652, 0.0618, 0.6438], ["O", 0.9155, 0.4358, 0.4205], ["O", 0.2317, 0.7087, 0.7598], ["O", 0.3574, 0.2186, 0.2842], ["O", 0.3216, 0.5998, 0.8362], ["Mg", 0.0099, 0.4887, 0.6476], ["O", 0.5341, 0.6213, 0.3194], ["O", 0.2838, 0.1748, 0.7419], ["O", 0.7386, 0.2747, 0.8693], ["Mg", 0.2309, 0.9662, 0.5578], ["O", 0.4365, 0.4046, 0.797], ["O", 0.0033, 0.3319, 0.623], ["Mg", 0.0888, 0.2209, 0.336], ["Mg", 0.5687, 0.8993, 0.6978], ["O", 0.0797, 0.5774, 0.8586], ["O", 0.1893, 0.6064, 0.6311], ["O", 0.9718, 0.5266, 0.5641], ["O", 0.2954, 0.0109, 0.6486], ["O", 0.501, 0.1625, 0.8185], ["Mg", 0.912, 0.9345, 0.549], ["Mg", 0.2603, 0.3041, 0.7794], ["Mg", 0.1929, 0.068, 0.3151], ["Hf", 0.2297, 0.8401, 0.6933], ["O", 0.0145, 0.4634, 0.7329], ["O", 0.4504, 0.3431, 0.3987], ["O", 0.6371, 0.3999, 0.3137], ["O", 0.1275, 0.7925, 0.61], ["Mg", 0.7182, 0.0989, 0.3045], ["O", 0.2249, 0.9296, 0.7719], ["O", 0.4324, 0.7026, 0.7239], ["O", 0.2404, 0.3054, 0.5299], ["Hf", 0.6807, 0.7358, 0.4611], ["O", 0.2504, 0.4434, 0.746], ["Mg", 0.3499, 0.0003, 0.843], ["Mg", 0.6857, 0.7538, 0.6713], ["O", 0.0977, 0.0123, 0.5844], ["O", 0.2694, 0.8185, 0.861], ["Mg", 0.8977, 0.0007, 0.6823], ["Mg", 0.682, 0.5869, 0.3192], ["Mg", 0.2835, 0.7316, 0.325], ["O", 0.4642, 0.1034, 0.5606], ["Hf", 0.2359, 0.9151, 0.4178], ["Hf", 0.4845, 0.2173, 0.3459], ["O", 0.7281, 0.905, 0.5052], ["Mg", 0.4764, 0.0369, 0.6443], ["H", 0.2374, 0.421, 0.2743], ["H", 0.0496, 0.1124, 0.235], ["H", 0.3432, 0.2885, 0.2762], ["H", 0.9515, 0.304, 0.3525], ["H", 0.2646, 0.1477, 0.8862], ["H", 0.5459, 0.949, 0.9107], ["H", 0.9349, 0.7999, 0.8541], ["H", 0.6728, 0.2897, 0.8836]]}, "definitions": "The barrier for holes is the channel's valence edge less the insulator's, and that for electrons is the insulator's conduction edge less the channel's. By our own rule, the glass's valence edge passes over one filled level for every 20 anions, which in oxides usually puts it 0.2 to 0.7 eV under the highest, and with nitrogen can put it further. Its conduction edge passes over up to as many empty levels that are spread over fewer than ten atoms.", "run_times": ["r²SCAN and HSE06 on the channel in our DFT code, 2 runs (3 to 12 atoms): 17 to 235 s each on 16 vCPUs (AMD EPYC, Intel Xeon).", "melt, quench and vibrations of the glass with PET-MAD, 6 runs (104 atoms): 1,534 to 2,556 s each on 4 vCPUs (AMD EPYC).", "r²SCAN relaxation of the glass in our DFT code, 6 runs (104 atoms): 89 to 651 s each on 16 vCPUs (AMD EPYC, Intel Xeon).", "levels of the glass in our DFT code, once with HSE06 and twice with dielectric-dependent PBE0, 6 runs (104 atoms): 507 to 1,567 s each on 16 vCPUs (AMD EPYC, Intel Xeon).", "melt and quench of the film with PET-MAD, 16 runs (160 atoms): 1,097 to 3,594 s each on 4 vCPUs (AMD EPYC, Intel Xeon).", "relaxation of the sheet on the film with PET-MAD and D3, 16 runs (196 atoms): 483 to 743 s each on 4 vCPUs (AMD EPYC).", "r²SCAN+rVV10 relaxation of the stack in our DFT code, 16 runs (196 atoms): 129 to 332 s each on 16 vCPUs (AMD EPYC, Intel Xeon)."]}